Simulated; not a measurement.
{"formula": "V6O5F19", "space_group": "P1", "property": "orbital make-up of the electronic states", "method": {"name": "r²SCAN+U+rVV10 (U = 1 eV on V), with Löwdin's projections of the states", "program": "our DFT code", "known_error": "In our tests on eleven compounds of Cr to Ni, VASP's U, which acts on other orbitals than our DFT code's, gave the d states 1 to 9 points more of the valence edge, in one made the lowest empty state another band's, and moved the d states' centre up by up to 0.4 eV and the anion's p down by up to 0.6 in the five where those were compared, while another choice of orbitals often changes a share by 10 to 60% of itself."}, "notes": ["Our DFT code projects the states on free atoms' orbitals, made orthogonal by Löwdin's method, and our own script averages over energy, so counts and shares are approximate.", "A shell's centre is the mean energy of the middle 80% of its filled states, over all its element's atoms, and its marks are the means around their 10% and 90% points. Its count includes its share of the bonds, so a formally empty shell has one too.", "What a shell has below the lowest energy that is counted, as in the 2s bands of N, O and F, is left out, so its count can be short.", "Energies are from the valence-band top, and states are counted down to −12 eV. A shell may have gaps between its marks, so its centre is a mean and needn't be a level. Weight in a distant band can pull a mark far out, and the centre too.", "The U lowers the filled states of the shell that it acts on and raises the empty ones, so these figures depend on its size.", "The shares of the highest filled and the lowest empty state are means over any states that are degenerate with them. Those within 0.3 eV can differ, since a flatter band nearby can outweigh that state.", "The rest of the states lies in shells that aren't named, such as most elements' outer s, or in no orbital, as between the atoms. Most metals' empty p shells aren't projected on, so their neighbours' counts and shares take in part of that weight.", "The remaining notes are on the crystal's structure and ground state.", "In our tests on five chlorides and bromides, the gap in r²SCAN with a U was up to 1.5 eV too narrow. We have tested no fluoride, whose gap may be several eV too narrow.", "r²SCAN+U+rVV10 can choose the wrong magnetic order, or give one to a crystal that really has none.", "A U can give moments to a compound with one d electron that really has none, as it does the metal SrVO₃, and VO₂, whose ions really pair."], "caution": "The crystal's structure or ground state is in some doubt; see the notes after the results.", "values": {"filled_shells": {"V 3d": {"electrons_per_atom": 2.7, "centre_eV": -4.67, "lower_mark_eV": -6.0, "upper_mark_eV": -2.2}, "O 2p": {"electrons_per_atom": 4.5, "centre_eV": -3.38, "lower_mark_eV": -5.5, "upper_mark_eV": -1.7}, "F 2p": {"electrons_per_atom": 5.4, "centre_eV": -3.73, "lower_mark_eV": -5.6, "upper_mark_eV": -2.3}}, "shares_within_0.3_eV_of_the_valence_band_top_percent": {"V 3d": 73, "F 2p": 24, "O 2p": 1, "the rest": 2}, "shares_within_0.3_eV_of_the_conduction_band_bottom_percent": {"V 3d": 75, "F 2p": 16, "O 2p": 7, "the rest": 2}, "shares_of_the_highest_filled_state_percent": {"V 3d": 71, "F 2p": 25, "O 2p": 3, "the rest": 2}, "shares_of_the_lowest_empty_state_percent": {"V 3d": 78, "F 2p": 21, "the rest": 1}}, "structure": {"cell": {"a": 5.476, "b": 5.475, "c": 12.203, "alpha": 77.06, "beta": 89.72, "gamma": 88.84}, "sites": [["V", "1a", 0, 0, 0], ["V", "1a", 0.0226, 0.6409, 0.6669], ["V", "1a", 0.4746, 0.9089, 0.3331], ["V", "1a", 0.5258, 0.5257, 1.0001], ["V", "1a", 0.5736, 0.1447, 0.6666], ["V", "1a", 0.9718, 0.3576, 0.3334], ["O", "1a", 0.2637, 0.116, 0.3329], ["O", "1a", 0.7813, 0.9347, 0.6657], ["O", "1a", 0.7646, 0.1562, 0.334], ["O", "1a", 0.8211, 0.4341, 0.667], ["O", "1a", 0.7952, 0.7983, -0.0009], ["F", "1a", 0.0487, 0.656, 0.8072], ["F", "1a", 0.0524, -0.0194, 0.1419], ["F", "1a", 0.0577, 0.3152, 0.4735], ["F", "1a", 0.2978, 0.2947, 1.0012], ["F", "1a", 0.3039, -0.023, 0.6664], ["F", "1a", 0.3079, 0.6389, 0.3326], ["F", "1a", 0.3012, 0.4715, 0.6677], ["F", "1a", 0.2781, 0.7881, 0.9998], ["F", "1a", 0.555, 0.1564, 0.8077], ["F", "1a", 0.5544, 0.4891, 0.1441], ["F", "1a", 0.5567, 0.8199, 0.4741], ["F", "1a", 0.5536, 0.3012, 0.5262], ["F", "1a", 0.5521, 0.6288, 0.8559], ["F", "1a", 0.5598, 0.9613, 0.1924], ["F", "1a", 0.7897, 0.282, 0.0005], ["F", "1a", 0.8032, 0.6366, 0.3338], ["F", "1a", 1.0515, 0.7929, 0.5263], ["F", "1a", 1.0546, 0.1265, 0.8586], ["F", "1a", 1.0544, 0.4546, 0.1927]], "relaxed_in": "r²SCAN+U+rVV10 (U = 1 eV on V)", "starting_structure": "a calculated one from the Materials Project"}, "ground_state": {"method": "r²SCAN+U+rVV10", "program": "our DFT code", "energy_above_hull_meV_per_atom": 15, "magnetic_order": "antiferromagnetic"}, "notes_on_the_results": {"notes": ["The remaining notes are on the crystal's structure and ground state.", "The crystal's relaxation moved far from the starting structure.", "The electrons with a U may settle in several states, and this is the lowest that a search found in this cell."]}, "run_times": {"this_property": ["Our DFT code, r²SCAN+U+rVV10 single point with density of states (60 atoms, 48 k-points, 280-point k-mesh for the density of states, spin-polarised): 50 min on 16 vCPUs (Intel Xeon)."]}}